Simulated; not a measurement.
{"formula": "Mg3In12Sn", "space_group": "P4/mmm", "property": "plasma frequency and Fermi velocity", "method": {"name": "r²SCAN", "program": "The DFT code and BoltzTraP2 26.3.1", "known_error": "In our tests on 28 metals, its plasma frequencies missed the measured ones by 13% in the median and were mostly too high, most of all in the magnets Fe and FeSn, at 1.7 and 2.6 times the measured."}, "notes": ["BoltzTraP2 interpolated the bands from 6468 irreducible k-points. The sums over the Fermi surface are at 300 K, without spin–orbit coupling. The plasma frequency is Drude's, unscreened. All electrons are taken to have one mean free path λ, which isn't calculated. Correlations that make electrons heavier are left out."], "values": {"plasma_frequency_eV": 7.01, "rms_fermi_velocity_1e5_m_per_s": 11.2, "resistivity_times_mean_free_path_1e-16_ohm_m2": 11.9, "lowest_plasma_frequency_eV": 6.43, "highest_plasma_frequency_eV": 7.29, "resistivity_times_mean_free_path_along_best_axis_1e-16_ohm_m2": 11.1, "resistivity_times_mean_free_path_along_worst_axis_1e-16_ohm_m2": 13.7}, "structure": {"cell": {"a": 4.581, "c": 18.993}, "sites": [["Mg", "1a", 0, 0, 0], ["Mg", "2g", 0, 0, 0.2436], ["In", "1c", 0.5, 0.5, 0], ["In", "1d", 0.5, 0.5, 0.5], ["In", "2h", 0.5, 0.5, 0.2442], ["In", "4i", 0, 0.5, 0.1221], ["In", "4i", 0, 0.5, 0.3674], ["Sn", "1b", 0, 0, 0.5]], "relaxed_in": "r²SCAN", "starting_structure": "a calculated one from the Alexandria database"}, "ground_state": {"method": "r²SCAN", "program": "dft", "energy_above_hull_meV_per_atom": 48, "magnetic_order": "none"}, "notes_on_the_results": {"notes": ["The plasma frequency is 7.29 eV in the ab plane and 6.43 along c, with a root mean square of 7.01. On their own k-mesh, these sums have 0.37 states per eV and atom at the Fermi level.", "The resistivity times λ is 11.1 × 10⁻¹⁶ Ω m² in the ab plane and 13.7 along c, with a harmonic mean of 11.9."]}, "run_times": {"this_property": ["r²SCAN single point with band energies, 18 runs (16 atoms, 144 k-points): from 15 s (bands at 70 k-points) to 3.3 min (bands at 1,294 k-points) on 16 vCPUs, summing to 25 min.", "BoltzTraP2, band interpolation and Boltzmann transport, 6 runs (16 atoms): from 6 s (12 bands, 30 irreducible k-points) to 59 s (14 bands, 2,420 irreducible k-points) on 4 vCPUs (AMD EPYC), summing to 2.1 min.", "BoltzTraP2, band interpolation and Boltzmann transport (16 atoms, 14 bands, 6,468 irreducible k-points): 4.1 min on 32 vCPUs (AMD EPYC).", "Together these used 9.0 vCPU-hours."]}}